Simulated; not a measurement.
{"formula": "Nb3Te", "space_group": "Pm-3n", "property": "surface energy and work function", "of": {"face": "(1 1 1)", "termination": "half a plane of Te, with 3 Nb at 0.76 Å beneath it as cut"}, "method": {"name": "r²SCAN on a slab", "program": "dft", "known_error": "In our r²SCAN tests, work functions were 0.2 eV too low on average and up to 0.7 (37 faces of 16 crystals), and five elements' mean surface energies within 21% of measurement; compounds' are untested."}, "notes": ["The surface stress is rough: in our test on one face of a metal, it went from 0.8 to 1.9 N/m with the mesh and the thickness.", "The cut leaves half of one plane on each side, and a face that ends in a whole plane can have very different values.", "The cut breaks 31.2 Nb–Nb (2.63 to 3.23 Å) and 25.0 Nb–Te (2.95 Å) bonds per nm², for the two new faces together.", "The slab is bare and stoichiometric. A learned potential (PET-OMat) chose its cut and starting positions, from which r²SCAN relaxed it. A reconstruction may have been missed, and no other thickness was tried.", "The values leave out spin–orbit coupling.", "The remaining notes are on the crystal's structure and ground state.", "The measured crystal that matches it was made under high pressure, and may be only metastable at normal pressure."], "structure": {"cell": {"a": 5.269}, "sites": [["Nb", "6c", 0.25, 0, 0.5], ["Te", "2a", 0, 0, 0]], "relaxed_in": "r²SCAN", "starting_structure": "a measured one from the Crystallography Open Database", "slab": {"atoms": 64, "thickness_A": 12.2, "surface_cell": {"a": 7.45, "b": 12.91, "gamma": 90.0}}}, "values": {"surface_energy_J_per_m2": 1.87, "work_function_eV": 3.66, "tensile_surface_stress_averaged_over_directions_N_per_m": 1.8, "outer_atoms_move_out_from_slab_middle_A": {"Te": -0.01}}, "ground_state": {"method": "r²SCAN", "program": "dft", "energy_above_hull_meV_per_atom": 29, "magnetic_order": "none"}, "notes_on_the_results": {"notes": ["Another cut of this face gives 1.87 J/m², as the mean of its two sides.", "Another cut of this face gives 1.85 J/m²."]}, "run_times": {"this_property": ["The learned potential PET-OMat, first guess at the structure, which DFT may not use (8 atoms): 7 s on 4 vCPUs (Intel Xeon).", "The learned potential PET-OMat, screening and relaxations of candidate slabs, 3 runs (at most 112 atoms): from 36 s (1 face) to 2.0 min (8 faces) on 16 vCPUs (AMD EPYC), summing to 3.5 min.", "r²SCAN relaxation in a fixed cell, 7 runs (cell with vacuum): from 87 s (24 atoms, 35 k-points, 5 steps) to 18 min (64 atoms, 15 k-points, 6 steps) on 16 vCPUs, summing to 48 min.", "r²SCAN single point, 9 runs: from 31 s (16 atoms, 832 k-points) to 9.9 min (64 atoms, 40 k-points, cell with vacuum) on 16 vCPUs, summing to 29 min.", "r²SCAN single point, 3 runs (8 atoms): from 13 s (1,573 k-points) to 39 s (1,584 k-points) on 4 vCPUs (AMD EPYC), summing to 86 s.", "Together these used 22 vCPU-hours.", "These runs were for 7 cuts of its faces together."]}}